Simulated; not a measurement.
{"film": "amorphous InGaZnO₄", "defect": "one H in an oxygen vacancy", "method": "Plane-wave PAW DFT in VASP 6.6.1, with the potentials In_d, Ga_d_GW, Zn, O and H, at 450 eV, in a periodic amorphous cell of about 72 metal atoms, made self-consistent at the one k-point (¼, ¼, ¼). Each run begins with a rough one in PBEsol, which in a charged cell gives a BRMIX warning, as it starts from neutral atoms. Every run is a single point at a structure that r²SCAN relaxed in our DFT code, in a cell that a learned potential had quenched. A defect's structure is a minimum from a search about one site. It needn't be the lowest there, nor its charge the stable one. The cell has one defect for about 100 O, and a uniform background cancels any charge. Its O are matched to the perfect film's by the least movement, which also names any vacant site, and a distance from the defect is from the nearest of that site and its H. r²SCAN and LAK are meta-GGAs, and HSE06 is a screened hybrid. A shift is a core electron's binding energy, as XPS sees it, less its element's mean in the perfect cell. An initial-state shift has no hole, and is that of the depth of r²SCAN's 1s level, for the metals too. A shift with the hole comes from the cost in total energy of taking an electron from one atom's O 1s, In 3d, Ga 2p or Zn 2p shell and out of the cell, while the valence electrons relax, without spin, and the atoms and the other core electrons are held. That cost less the 1s level's depth is set against its mean over eight O, or two atoms of that metal, drawn at random from the perfect cell, and the difference is added to the initial-state shift. A defect's cell is aligned with the perfect one on the levels of the half of the atoms that lie furthest from the defect. The atoms described are any hydroxyl's O, the nearest metal to any H on metal and, where electrons are trapped, the nearby metal or pair of metals whose spheres gain most s electrons in r²SCAN. Beside an H, those must also match the metals that hold the electrons in our DFT code. If that leaves no O or no metal, the most changed one is added, which is that within 4 Å whose 1s level the defect moves most, up or down. In, Ga and Zn count as bonded to O within 2.65, 2.35 and 2.5 Å, and to H within 2.45, 2.2 and 2.25, and H to O within 1.3.", "film's_making": "The film is modelled by 8 cubic, periodic and stoichiometric cells of 168 atoms, with no surface and no hydrogen of their own. A learned potential cooled each from a melt, at 10 K/ps from 1,900 to 700 K, at no pressure. r²SCAN relaxed the cells to zero pressure, though a cube keeps a shear stress of about 1 GPa, and aged them: it put a vacancy (neutral, and +2) or a proton at each O, or a hydride beside each metal atom, relaxed, undid that and relaxed again, and kept any form that was over 0.04 eV lower with no O–O or metal–metal bond. A wider search can still find lower ones. A sputtered or ALD film isn't made so, and its structure may differ.", "known_errors": "An initial-state shift can have the wrong sign beside a defect: in our first 450 or so defects, r²SCAN's hole added 0.4 to 1.0 eV at a hydroxyl, and took 0.3 to 1.0 eV from a metal with trapped electrons, 0.2 ± 0.1 from a hydride's metal and 0.1 ± 0.2 from an O beside a vacancy. Beside a charged defect that was alone, with no free carriers, the shifts would be roughly 0.2 eV higher for each positive charge and lower for each negative one, which can be 100% of them, and that isn't added. The few drawn atoms leave the zero of the shifts with a hole unsure by about 0.04 eV, or 8% of a shift of 0.5 eV. In five defects' cells, a cutoff of 600 eV or four k-points moved r²SCAN's shifts by at most 0.01 eV, or 2% of their mean size. Between gases, such shifts were within about 5% of those of PySCF with all electrons, though each metal had only two or three gases. No larger cell was tried, and no second code has repeated a film.", "lab_check": "Against hydroxyls' measured O 1s shifts in eight crystalline hydroxides and oxyhydroxides, r²SCAN's were 14% (0.16 eV) off on average, mostly too small, which passes our bar of 25%. LAK's and HSE06's were 12% off. In amorphous InGaZnO₄, ZnGa₂O₄ and ZnAl₂O₄, seven separations of O 1s from a metal's line, less the same in that metal's own oxide, were 92% (0.23 eV) off in r²SCAN, which misses that bar, though the sources themselves scatter by 0.1 to 0.3 eV. The shifts of metal–metal bonds in GaSe and InSe had the right sign and were 33% too small, but are too few for a test. No shift at a vacancy or a hydride was checked.", "series": "XPS shifts: single H atoms in oxygen vacancies in amorphous InGaZnO₄", "cell": {"name": "cell 1, site 98", "atoms_with_no_defect": "In24 Ga24 Zn24 O96", "side_Å": 12.93, "film's_density_g/cm³": 5.84}, "charge": "+1", "hydrogen_is": "H on metal", "metals_about_the_vacant_site_in_the_perfect_film": "InGaZn", "atoms_within_4_Å_of_the_defect_or_described_below,_by_their_numbers_in_this_cell,_xyz_in_Å": "the vacant site: -0.34 0.01 0.19; H 167: 0.00 0.00 0.00; Zn 59: 1.28 0.25 1.24; Ga 42: -0.39 0.77 -1.61; In 15: -0.98 -2.04 -0.07; O 112: -1.04 -1.01 -2.07; O 158: 0.36 2.44 -0.56; Ga 31: -2.50 0.22 1.61; O 130: -2.76 -0.94 0.27; O 140: -2.10 1.94 1.06; O 111: 2.71 0.88 0.14; Ga 41: -0.44 2.78 1.08; O 108: 0.91 -2.75 -0.45; O 150: 0.59 1.83 2.30; O 162: -2.07 1.62 -1.74; O 163: -1.51 -0.30 3.06; O 124: 1.74 -1.12 2.48; O 125: 2.25 -0.16 -2.62; O 96: -0.46 -3.06 1.96; O 165: 0.02 1.45 -3.30; Ga 39: 3.47 -0.02 -1.29; In 4: 0.11 -1.87 3.57", "atoms": [{"line": "O 1s of atom 162", "is": "the most changed O within 4 Å", "neighbours_(and_how_many_O_each_metal_has)": "Ga at 1.88 Å (4 O), Zn at 1.96 Å (4 O), In at 2.11 Å (5 O), In at 2.19 Å (5 O)", "from_the_defect_Å": 3.05, "in_the_perfect_film": "Ga at 1.88 Å (5 O), Zn at 2.00 Å (5 O), In at 2.10 Å (5 O), In at 2.17 Å (5 O)", "moved_from_there_Å": 0.06, "initial-state_shift_in_r²SCAN_eV": -0.09, "of_which_the_change_from_the_perfect_film_eV": 0.23, "shift_with_the_hole_eV": {"r²SCAN": 0.01, "LAK": -0.01, "HSE06": 0.01}}, {"line": "Zn 2p of atom 59", "is": "the nearest metal to an H on metal", "neighbours": "O at 1.90, 1.91 and 2.03 Å; H at 1.80 Å; nearest metal Ga at 3.07 Å", "from_the_defect_Å": 1.8, "in_the_perfect_film": "O at 1.91, 1.93, 1.95 and 2.07 Å; nearest metal Ga at 3.09 Å", "moved_from_there_Å": 0.06, "initial-state_shift_in_r²SCAN_eV": 0.56, "of_which_the_change_from_the_perfect_film_eV": 0.81, "shift_with_the_hole_eV": {"r²SCAN": 0.24, "LAK": 0.22, "HSE06": 0.22}}], "other_atoms_within_4_Å": {"columns": "the atom (and its neighbours), its distance from the defect in Å, its initial-state shift in r²SCAN, and the change in that from the perfect film, in eV", "rows": ["Ga 42 (4 O and 1 H, was 5 O) 1.83 0.42 0.42", "In 15 (5 O and 1 H, was 6 O) 2.16 0.06 0.32", "O 112 (InGa2, was InGa2Zn) 2.53 -0.01 0.17", "O 158 (Ga3) 2.53 0.25 0.20", "Ga 31 (4 O) 2.60 -0.18 -0.13", "O 130 (InGaZn, was InGaZn2) 2.60 -0.07 0.00", "O 140 (InGa2, was InGa2Zn) 2.75 0.25 0.11", "O 111 (InGaZn) 2.85 -0.04 0.05", "Ga 41 (4 O) 2.92 0.03 0.09", "O 108 (InGaZn) 2.93 -0.21 0.12", "O 150 (In2GaZn) 2.94 0.44 0.09", "O 163 (In2GaZn) 3.11 0.08 0.06", "O 124 (In2Zn) 3.23 -0.20 0.08", "O 125 (GaZn2) 3.46 -0.14 0.06", "O 96 (In3Zn) 3.54 -0.39 0.09", "O 165 (InGaZn) 3.60 -0.40 0.11", "Ga 39 (4 O) 3.71 -0.13 0.01", "In 4 (5 O) 3.89 -0.23 0.00"]}, "initial-state_shifts_in_r²SCAN_of_the_cell's_95_O": {"mean_change_from_the_perfect_film_of_the_13_within_4_Å_eV": 0.11, "greatest_eV": {"here": 0.9, "at_the_same_sites_in_the_perfect_film": 0.9}, "number_over_+0.8_eV": {"here": 1, "at_the_same_sites_in_the_perfect_film": 1}}, "rough_addition_to_the_shifts_beside_the_defect_if_it_were_alone,_with_no_background_or_free_carriers,_as_a_point_charge_in_the_film's_calculated_static_permittivity_eV": 0.2, "mean_seconds_for_one_hole_on_16_vCPUs,_with_the_last_two_starting_from_r²SCAN's_orbitals": {"the start in PBEsol": 281, "r²SCAN": 470, "LAK": 552, "HSE06": 2968}, "run_times": ["r²SCAN ground state, with core levels and field gradients, in VASP, 2 runs (168 atoms): 577 to 978 s each on 16 vCPUs (AMD EPYC).", "single points with a core hole in r²SCAN, then LAK, then HSE06, in VASP, 2 runs (168 atoms): 3,541 to 5,007 s each on 16 vCPUs (AMD EPYC).", "LAK ground state, with core levels and field gradients, in VASP (168 atoms): 1,148 s on 16 vCPUs (AMD EPYC).", "HSE06 ground state, with core levels and field gradients, in VASP (168 atoms): 3,613 s on 16 vCPUs (Intel Xeon)."]}